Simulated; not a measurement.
{"formula": "ReAlGe", "space_group": "I4mm", "property": "band gap", "method": {"name": "HSE06, without phonons or spin–orbit coupling, but for the values that name the coupling", "program": "dft", "known_error": "In our tests on 27 semiconductors to which it gave under 1 eV, HSE06 missed the measured gap by 0.2 eV on average."}, "notes": ["HSE06's band edges were sought on its k-mesh, at points where the ground state's bands lie at or near their edges, and where its own levels pointed to a narrower gap. So a place that symmetry doesn't fix is usually taken from those bands, and is only rough.", "The change that spin–orbit coupling makes to the gap is from HSE06 made self-consistent with it.", "In our tests on 16 gaps under 4 eV, HSE06 with the coupling was 0.2 eV narrower than measured on average, and it can be 1 eV narrower in an ionic crystal.", "Coordinates of k are in the reciprocal axes of the conventional cell."], "values": {"band_gap_eV": 0.59, "gap_type": "indirect", "valence_top_at": "zone-boundary point k = (0, 0, 1)", "conduction_bottom_at": "near k = (0.17, 0, 1)", "least_direct_gap_eV": 1.13, "least_direct_gap_at": "zone-boundary point k = (0, 0, 1)", "band_gap_with_spin_orbit_eV": 0.43, "least_direct_gap_with_spin_orbit_eV": 0.74}, "structure": {"cell": {"a": 3.24, "c": 8.127}, "sites": [["Re", "2a", 0, 0, 0], ["Al", "2a", 0, 0, 0.3321], ["Ge", "2a", 0, 0, 0.6585]], "relaxed_in": "r²SCAN", "starting_structure": "a calculated one from the Materials Project"}, "ground_state": {"method": "r²SCAN", "program": "dft", "energy_above_hull_meV_per_atom": 0, "band_gap_eV": 0.25, "band_gap_with_spin_orbit_eV": 0.12, "magnetic_order": "none"}, "run_times": {"this_property": ["HSE06 single point with band energies, 2 runs (3 atoms, bands at 2 k-points): 5 s (75 k-points) and 10 s (432 k-points) on 16 vCPUs.", "HSE06+SOC single point with band energies (3 atoms, 75 k-points, bands at 2 k-points): 16 s on 16 vCPUs (AMD EPYC).", "Together these used 8.3 vCPU-minutes."]}}